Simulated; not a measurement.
{"formula": "La5AgZn4", "space_group": "P4/mmm", "property": "surface energy and work function", "of": {"face": "(1 0 0)", "terminations": ["5 La, with AgZn4 at 1.89 Å beneath it as cut", "AgZn4, with 5 La at 1.89 Å beneath it as cut"]}, "method": {"name": "r²SCAN on a slab", "program": "dft", "known_error": "In our r²SCAN tests on four faces of Fe and Ni, work functions were 0.25 to 1.0 eV too low, and Fe's mean surface energy matched measurement; other magnets' are untested."}, "notes": ["The slab was started in the crystal's magnetic order, and no other was tried at the face.", "The surface stress is rough: in our test on one face of a metal, it went from 0.8 to 1.9 N/m with the mesh and the thickness.", "The cut breaks 22.6 La–Zn (3.24 to 3.26 Å), 7.1 La–La (3.77 Å), 5.7 La–Ag (3.31 Å) and 1.4 Ag–Ag (3.77 Å) bonds per nm², for the two new faces together.", "The slab's two sides differ, so its energy and stress are their means, and any pair of numbers is in the order of the terminations.", "The slab is bare and stoichiometric. A learned potential (PET-OMat) chose its cut and starting positions, from which r²SCAN relaxed it, with its middle held. A reconstruction may have been missed, and no other thickness was tried."], "caution": "The crystal's structure or ground state is in some doubt; see the notes after the results.", "values": {"mean_surface_energy_J_per_m2": 1.09, "work_function_eV": [2.93, 4.01], "mean_tensile_surface_stress_averaged_over_directions_N_per_m": 0.5, "outer_atoms_move_out_from_slab_middle_A": [{"La": -0.17}, {"Ag": -0.12, "Zn": -0.07}]}, "structure": {"cell": {"a": 3.772, "c": 18.76}, "sites": [["La", "1a", 0, 0, 0], ["La", "2g", 0, 0, 0.1988], ["La", "2g", 0, 0, 0.3953], ["Ag", "1d", 0.5, 0.5, 0.5], ["Zn", "2h", 0.5, 0.5, 0.1], ["Zn", "2h", 0.5, 0.5, 0.2966]], "relaxed_in": "r²SCAN", "starting_structure": "a calculated one from the Alexandria database", "slab": {"atoms": 30, "thickness_A": 11.3, "surface_cell": {"a": 3.77, "b": 18.76, "gamma": 90.0}}}, "ground_state": {"method": "r²SCAN", "program": "dft", "energy_above_hull_meV_per_atom": 0, "magnetic_order": "ferrimagnetic", "kind_of_order_is_decided_in_this_method": false}, "notes_on_the_results": {"notes": ["Another cut of this face gives 1.08 J/m², as the mean of its two sides.", "The remaining notes are on the crystal's structure and ground state.", "The magnetic order is undecided, since the lowest states are too close to rank with confidence. DFT often gives a metal weak moments that the real one lacks, so this one's may not be real."]}, "run_times": {"this_property": ["The learned potential PET-OMat, first guess at the structure, which DFT may not use (10 atoms): 9 s on 4 vCPUs (Intel Xeon).", "The learned potential PET-OMat, screening and relaxations of candidate slabs, 3 runs (at most 96 atoms): from 20 s (1 face) to 1.8 min (15 faces) on 16 vCPUs, summing to 2.6 min.", "r²SCAN relaxation in a fixed cell, 6 runs (spin-polarised, cell with vacuum): from 28 s (10 atoms, 100 k-points, 4 steps) to 5.9 min (30 atoms, 20 k-points, 5 steps) on 16 vCPUs, summing to 20 min.", "r²SCAN single point, 9 runs (spin-polarised): from 25 s (10 atoms, 225 k-points, cell with vacuum) to 8.4 min (40 atoms, 45 k-points, cell with vacuum) on 16 vCPUs, summing to 26 min.", "Together these used 13 vCPU-hours.", "These runs were for 5 cuts of its faces together."]}}